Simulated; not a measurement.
{"formula": "Y2Au8Ga", "space_group": "Immm", "property": "electric field gradients and quadrupole couplings", "method": {"name": "r²SCAN", "program": "dft", "known_error": "These runs use's own PAW data, which differ from the ground state's."}, "notes": ["The gradients are for atoms at rest. Vzz is the tensor's principal value of largest size. A coupling is the size of eQVzz/h, for the isotope's tabulated quadrupole moment Q (Stone, IAEA, INDC(NDS)-0833, 2021). A site's number counts its element's sites in the structure's order.", "Spin–orbit coupling is left out, which can move the gradients at and beside Au. In our tests it moved some heavy elements' by next to nothing, and Bi's in Bi₂Se₃ by over half."], "caution": "Some of these results are doubtful; see the notes after them.", "structure": {"cell": {"a": 4.997, "b": 6.699, "c": 12.874}, "sites": [["Y", "4i", 0, 0, 0.2053], ["Au", "4g", 0, 0.2222, 0], ["Au", "4j", 0.5, 0, 0.3271], ["Au", "8l", 0, 0.2929, 0.3781], ["Ga", "2c", 0.5, 0.5, 0]], "relaxed_in": "r²SCAN", "starting_structure": "a calculated one from the Alexandria database"}, "values": {"sites": {"Y": {"Vzz_1e21_V_per_m2": -3.0, "asymmetry": 0.91}, "Au1": {"Vzz_1e21_V_per_m2": -2.04, "asymmetry": 0.79, "Vzz_axis": "along c", "isotope": "197Au", "quadrupole_coupling_size_MHz": 27.0, "highest_NQR_line_MHz": 14.8}, "Au2": {"Vzz_1e21_V_per_m2": 20.7, "asymmetry": 0.1, "Vzz_axis": "along a", "isotope": "197Au", "quadrupole_coupling_size_MHz": 273, "highest_NQR_line_MHz": 137}, "Au3": {"Vzz_1e21_V_per_m2": -12.8, "asymmetry": 0.9, "Vzz_axis": "towards a neighbouring Ga", "isotope": "197Au", "quadrupole_coupling_size_MHz": 169, "highest_NQR_line_MHz": 95.3}, "Ga": {"Vzz_1e21_V_per_m2": 13.6, "asymmetry": 0.34, "isotope": "69Ga", "quadrupole_coupling_size_MHz": 56.1, "highest_NQR_line_MHz": 28.6}}}, "ground_state": {"method": "r²SCAN", "program": "dft", "energy_above_hull_meV_per_atom": 47, "magnetic_order": "none"}, "notes_on_the_results": {"notes": ["At Au1, a coarser mesh of k-points changes the gradient by 21%.", "By Löwdin's projections in the DFT code, Au1's d orbitals hold 9.71 electrons, and dxy + dx²−y² − (dxz + dyz)/2 − dz² is +0.03, with z along the axis of Vzz; Au2's d orbitals hold 9.69 electrons, and dxy + dx²−y² − (dxz + dyz)/2 − dz² is +0.02, with z along the axis of Vzz; Au3's d orbitals hold 9.65 electrons, and dxy + dx²−y² − (dxz + dyz)/2 − dz² is +0.06, with z along the axis of Vzz. These counts move charge from anions to cations, so they compare only between sites with like neighbours, and to about 0.03 electron. A positive imbalance makes Vzz more positive, but uneven p orbitals, which aren't counted, often outweigh it.", "The gradient at Au1, Au2 and Au3 is less sure than the known error says. Those of linear gold(I) were 11 to 38% too small, and those of square-planar gold(III) up to 1.9 mm/s off, most of all where the measured one is near zero.", "At Y and Ga, a coarser mesh of k-points may change the gradient by up to a quarter, or by 0.04 × 10²¹ V/m² where it is small.", "Where the asymmetry is near 1, Vzz's sign and axis say little."]}, "run_times": {"this_property": ["r²SCAN single point with electric field gradients (11 atoms, 960 k-points): 1.8 min on 4 vCPUs (Intel Xeon).", "r²SCAN single point with electric field gradients on a coarser k-mesh as a check (11 atoms, 432 k-points): 36 s on 4 vCPUs (Intel Xeon).", "r²SCAN single point (11 atoms, 432 k-points): 66 s on 4 vCPUs (Intel Xeon).", "Together these used 14 vCPU-minutes."]}}